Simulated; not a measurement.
{"material": "amorphous SiO₂/largely crystalline HfO₂ with an oxide layer of 75% W and 25% Ge", "family": "dipole layers between amorphous silica and largely crystalline hafnia", "design": {"dopant": "W", "codopant": "Ge", "share": 25}, "added_cations_1e14_per_cm2": {"Ge": 1.81, "W": 5.44}, "method": "Learned potentials made this structure. NEP89 quenched the two films, and PET-MAD relaxed them, and then, with every mass set to 25 u, melted the middle of the stack at 5000 K, held it at 3200 K for 4.5 ps, cooled it to 1400 K in 9 ps and then to 100 K, and relaxed it. r²SCAN at 500 eV (PAW, Γ point, dipole correction) then relaxed it for up to 12 steps, towards 0.12 eV/Å. Atoms tagged 0 stayed where the potentials put them, and those tagged 2 moved as one body. The undoped stacks' and crystalline oxides' values were calculated beforehand in the DFT code, with the same PAW files. A threshold shift is the vacuum step of a blank, which is the same stack with a layer of HfO₂, less this stack's.", "check_against_measurements": "This method missed its check: for six elements, differences between mean shifts were 0.32 V off, where 0.25 was allowed and predicting no change gives 0.44. That supports a large change's direction, and not its size. The other quantities are unchecked. No measured shift was compared for Ge. No measured shift was compared for W.", "limits": "There is no silicon channel, gate metal or fixed charge, and the layer was put at the interface by hand. The potentials have no explicit long-range electrostatics. PET-MAD's energies favour large dipoles more than r²SCAN's do, so it probably exaggerates differences between layers. The slab's free faces can set its gap. The melt's height is fixed by an assumed volume for each oxide, which the added thickness mostly repeats.", "note": "This is one small glass. Its step scatters from glass to glass by 0.6 to 1.2 V, depending on the layer, so only the mean of many is a prediction. A state's shares are as the DFT code divides it among the atoms, and another division would give other shares.", "zero_of_the_shifts": "The blank only adds HfO₂ to HfO₂, which should shift nothing, yet its vacuum step lies 0.26 ± 0.05 V from that of the stack with no layer, for an unknown cause. So the zero of these shifts is unsure by about that much, and those from the blank were mostly more negative than the measured ones.", "threshold_shift_of_all_cells_V": {"mean": -0.291, "standard_error": 0.09, "cells": 120, "mean_from_the_stack_with_no_layer": -0.028}, "r2SCAN": {"vacuum_step_hafnia_less_silica_eV": -1.687, "slab_gap_eV": 3.098, "highest_filled_state_shares": {"O": 0.96, "Si": 0.0, "Hf": 0.04, "Ge": 0.0, "W": 0.0}, "lowest_empty_state_shares": {"O": 0.37, "Si": 0.0, "Hf": 0.04, "Ge": 0.0, "W": 0.59}, "threshold_shift_V": 0.102, "largest_force_left_eV_per_angstrom": 1.721, "dopants": {"Ge": {"effective_coordination_number": 3.99, "oxygen_bond_angstrom": 1.748, "share_of_its_oxygens_on_Si": 0.43, "share_of_its_oxygens_on_Hf": 0.0}, "W": {"effective_coordination_number": 4.21, "oxygen_bond_angstrom": 1.816, "share_of_its_oxygens_on_Si": 0.04, "share_of_its_oxygens_on_Hf": 0.42}}, "Si_O_Si_bridges": 46, "oxygens_on_one_Si": 4, "O_O_bonds": 0}, "structure_from_the_learned_potentials": {"cell_angstrom": [10.5, 10.5, 31.0], "elements": "O O Si O O O O Si O O O Si O O O Si O Si Si O O O O O O O Si O Si Si O O O Si O O Si O Si O Si O O O O Si O O Si O Si O O O O Si O O Si O O Si Si O O Si Si O Si Si O O O Hf O Hf O Hf Hf Hf Hf Hf O O O O O Hf O O O O O O O Hf O Hf O Hf O Hf O O Hf O Hf O Hf O O O Hf O O O O Hf O O O O O Hf O Hf Hf O O O Hf O Hf O O O O Hf O Hf O O O O Ge W O O O W O O Ge W O O O O O O O O O O O O O O O O W W W O", "tags": "011101100111100111110100110110010101000001100110000011000111101100001101111222121222221211121211222122211122121111222122121211211211111122222121111111111111111111111111111111", "positions_angstrom": [[8.967, 6.445, 8.538], [10.024, 10.353, 13.003], [2.356, 2.816, 12.011], [4.937, 6.627, 10.232], [9.405, 0.626, 8.425], [6.065, 5.943, 16.99], [9.325, 4.893, 10.69], [9.169, 3.607, 6.67], [5.308, 5.463, 5.711], [5.945, 2.556, 13.529], [8.21, 8.495, 12.808], [7.38, 7.295, 12.129], [3.306, 7.843, 11.941], [7.286, 8.563, 8.302], [1.901, 3.538, 7.952], [0.775, 0.413, 12.17], [8.428, 10.354, 10.869], [2.059, 4.366, 9.346], [9.648, 10.305, 9.786], [2.78, 9.502, 10.018], [4.008, 9.13, 7.791], [3.664, 4.645, 9.419], [6.119, 5.39, 8.143], [0.86, 5.498, 9.212], [4.623, 10.171, 11.72], [7.548, 0.621, 13.141], [3.455, 10.267, 8.787], [8.141, 3.103, 12.161], [3.197, 9.385, 11.577], [6.698, 5.622, 6.592], [3.082, 10.198, 5.629], [0.436, 0.363, 10.568], [2.336, 0.606, 7.963], [8.537, 10.036, 12.477], [7.866, 4.524, 6.244], [1.111, 1.934, 12.543], [9.377, 0.523, 6.798], [7.292, 7.122, 6.236], [1.704, 3.716, 6.349], [3.676, 7.601, 5.496], [1.979, 0.696, 6.368], [2.039, 9.988, 12.485], [5.834, 7.507, 12.492], [3.804, 6.419, 7.676], [4.608, 0.813, 9.309], [3.704, 4.736, 14.006], [6.214, 1.74, 11.101], [8.884, 2.026, 6.345], [8.414, 7.812, 9.213], [9.402, 3.874, 8.255], [4.685, 5.792, 8.867], [0.396, 0.261, 6.22], [1.743, 3.709, 10.796], [2.984, 3.453, 13.34], [2.661, 4.949, 5.786], [9.754, 5.168, 9.16], [0.123, 4.007, 5.987], [7.714, 5.77, 12.573], [7.011, 2.001, 12.476], [4.052, 5.574, 12.661], [7.675, 7.402, 10.56], [7.172, 8.71, 6.668], [8.761, 4.593, 12.153], [3.533, 1.969, 11.331], [8.358, 9.813, 6.299], [4.127, 9.036, 6.175], [3.829, 6.07, 6.093], [2.122, 2.226, 5.792], [4.538, 6.835, 11.807], [4.779, 1.072, 10.892], [5.762, 9.239, 6.002], [9.737, 8.73, 9.396], [2.038, 7.314, 19.777], [7.241, 3.383, 20.025], [2.878, 2.64, 16.435], [3.883, 9.497, 23.97], [0.381, 5.616, 25.45], [2.13, 1.66, 25.073], [3.75, 8.591, 19.978], [7.378, 4.253, 23.98], [5.615, 5.943, 21.442], [2.131, 6.912, 25.078], [9.121, 5.663, 23.498], [7.383, 8.06, 25.504], [9.118, 0.412, 23.486], [0.38, 8.058, 25.5], [3.859, 9.79, 21.783], [0.38, 4.25, 23.975], [9.3, 6.147, 15.824], [2.084, 9.794, 19.877], [7.437, 9.804, 21.771], [5.633, 8.382, 23.689], [7.974, 2.681, 18.212], [2.13, 5.662, 23.494], [0.371, 4.602, 21.869], [0.406, 8.441, 19.963], [7.378, 2.808, 25.502], [7.38, 9.499, 23.97], [9.127, 3.136, 23.686], [9.109, 5.94, 21.368], [9.13, 8.382, 23.686], [0.379, 9.498, 23.971], [7.375, 0.366, 25.444], [0.425, 1.861, 21.768], [7.32, 8.486, 20.094], [0.25, 9.747, 21.672], [9.126, 1.662, 25.072], [5.629, 3.136, 23.688], [2.137, 0.673, 21.373], [5.632, 5.664, 23.496], [3.908, 1.791, 21.724], [9.893, 1.732, 19.636], [0.554, 3.368, 20.219], [7.325, 7.081, 21.642], [3.882, 0.363, 25.443], [2.132, 3.133, 23.683], [0.381, 2.806, 25.495], [9.241, 0.67, 21.387], [5.628, 0.413, 23.484], [3.881, 8.057, 25.5], [7.452, 0.359, 17.218], [2.131, 8.383, 23.686], [7.232, 4.533, 21.767], [5.632, 6.912, 25.082], [5.51, 4.688, 19.661], [3.842, 3.222, 20.296], [5.628, 1.658, 25.073], [2.214, 2.092, 19.904], [4.039, 4.516, 21.876], [0.372, 0.365, 25.442], [5.635, 0.643, 21.317], [8.779, 10.106, 19.5], [2.093, 6.048, 21.428], [7.545, 1.833, 21.266], [9.068, 7.413, 19.882], [1.272, 6.074, 17.085], [7.377, 5.616, 25.46], [9.129, 6.913, 25.082], [3.877, 2.805, 25.502], [3.881, 4.249, 23.977], [2.128, 0.41, 23.49], [0.923, 8.076, 15.172], [3.88, 5.615, 25.452], [3.883, 7.12, 21.471], [9.406, 4.563, 15.04], [0.159, 7.297, 16.471], [5.542, 2.191, 16.219], [5.711, 7.108, 19.72], [8.158, 8.792, 15.443], [4.867, 6.05, 18.189], [5.106, 4.643, 14.839], [2.667, 5.173, 15.173], [6.205, 3.329, 15.066], [4.081, 0.909, 16.228], [0.358, 3.805, 15.664], [7.09, 8.293, 17.961], [0.334, 7.083, 21.575], [3.654, 0.274, 17.773], [2.978, 0.445, 15.009], [9.123, 4.393, 20.0], [10.088, 1.132, 16.938], [5.35, 9.906, 15.794], [9.854, 4.655, 13.353], [7.91, 3.682, 15.323], [5.574, 9.718, 19.893], [0.999, 3.696, 18.146], [3.579, 4.821, 17.778], [4.024, 7.632, 18.016], [2.239, 4.59, 20.126], [0.025, 8.451, 17.87], [6.924, 9.302, 16.517], [1.913, 4.118, 16.667], [8.919, 1.138, 18.16], [5.541, 2.148, 19.84]]}, "structure_after_r2SCAN": {"cell_angstrom": [10.5, 10.5, 31.0], "elements": "O O Si O O O O Si O O O Si O O O Si O Si Si O O O O O O O Si O Si Si O O O Si O O Si O Si O Si O O O O Si O O Si O Si O O O O Si O O Si O O Si Si O O Si Si O Si Si O O O Hf O Hf O Hf Hf Hf Hf Hf O O O O O Hf O O O O O O O Hf O Hf O Hf O Hf O O Hf O Hf O Hf O O O Hf O O O O Hf O O O O O Hf O Hf Hf O O O Hf O Hf O O O O Hf O Hf O O O O Ge W O O O W O O Ge W O O O O O O O O O O O O O O O O W W W O", "tags": "011101100111100111110100110110010101000001100110000011000111101100001101111222121222221211121211222122211122121111222122121211211211111122222121111111111111111111111111111111", "positions_angstrom": [[8.967, 6.445, 8.538], [9.998, 10.485, 13.004], [2.382, 2.909, 12.055], [4.923, 6.703, 10.182], [9.405, 0.626, 8.425], [5.886, 6.851, 16.95], [9.302, 4.895, 10.683], [9.169, 3.607, 6.67], [5.308, 5.463, 5.711], [5.99, 2.659, 13.648], [8.223, 8.558, 12.838], [7.397, 7.356, 12.141], [3.32, 7.896, 11.985], [7.286, 8.563, 8.302], [1.901, 3.538, 7.952], [0.776, 0.492, 12.176], [8.421, 10.41, 10.879], [2.061, 4.372, 9.346], [9.646, 10.328, 9.797], [2.783, 9.516, 10.03], [4.008, 9.13, 7.791], [3.67, 4.65, 9.426], [6.119, 5.39, 8.143], [0.86, 5.498, 9.212], [4.604, 10.229, 11.727], [7.505, 0.661, 13.169], [3.455, 10.267, 8.787], [8.146, 3.156, 12.227], [3.186, 9.43, 11.594], [6.698, 5.622, 6.592], [3.082, 10.198, 5.629], [0.431, 0.41, 10.577], [2.336, 0.606, 7.963], [8.525, 10.106, 12.486], [7.866, 4.524, 6.244], [1.144, 2.002, 12.565], [9.377, 0.523, 6.798], [7.292, 7.122, 6.236], [1.704, 3.716, 6.349], [3.676, 7.601, 5.496], [1.979, 0.696, 6.368], [2.03, 10.05, 12.497], [5.845, 7.583, 12.456], [3.804, 6.419, 7.676], [4.608, 0.813, 9.309], [3.712, 4.927, 13.962], [6.184, 1.822, 11.168], [8.884, 2.026, 6.345], [8.414, 7.812, 9.213], [9.402, 3.874, 8.255], [4.685, 5.792, 8.867], [0.396, 0.261, 6.22], [1.753, 3.756, 10.815], [2.974, 3.591, 13.395], [2.661, 4.949, 5.786], [9.754, 5.168, 9.16], [0.123, 4.007, 5.987], [7.716, 5.829, 12.59], [6.992, 2.073, 12.541], [4.116, 5.586, 12.532], [7.689, 7.432, 10.574], [7.172, 8.71, 6.668], [8.762, 4.65, 12.161], [3.556, 2.053, 11.372], [8.358, 9.813, 6.299], [4.127, 9.036, 6.175], [3.829, 6.07, 6.093], [2.122, 2.226, 5.792], [4.558, 6.911, 11.757], [4.768, 1.125, 10.895], [5.762, 9.239, 6.002], [9.725, 8.747, 9.426], [1.823, 8.32, 19.786], [7.061, 4.221, 20.072], [2.844, 3.222, 16.759], [3.665, 10.456, 24.027], [0.164, 6.575, 25.507], [1.912, 2.62, 25.13], [3.405, 9.702, 19.811], [7.161, 5.212, 24.037], [5.437, 6.839, 21.471], [1.914, 7.872, 25.135], [8.904, 6.622, 23.555], [7.166, 9.02, 25.561], [8.901, 1.372, 23.544], [0.163, 9.018, 25.557], [3.544, 10.742, 21.773], [0.163, 5.209, 24.032], [9.164, 6.497, 15.655], [1.707, 10.814, 19.852], [7.26, 10.743, 21.851], [5.416, 9.342, 23.746], [7.668, 3.402, 18.214], [1.912, 6.621, 23.551], [0.126, 5.54, 21.924], [0.126, 9.332, 19.958], [7.161, 3.767, 25.559], [7.163, 10.458, 24.027], [8.91, 4.096, 23.743], [8.899, 6.839, 21.43], [8.912, 9.342, 23.743], [0.162, 10.457, 24.028], [7.158, 1.325, 25.501], [0.2, 2.818, 21.839], [7.113, 9.362, 20.252], [0.025, 10.68, 21.753], [8.909, 2.621, 25.129], [5.412, 4.095, 23.745], [1.881, 1.615, 21.442], [5.415, 6.624, 23.553], [3.68, 2.732, 21.814], [9.52, 2.757, 19.782], [0.325, 4.308, 20.289], [7.114, 8.009, 21.819], [3.665, 1.322, 25.5], [1.915, 4.092, 23.74], [0.164, 3.765, 25.552], [9.028, 1.598, 21.471], [5.41, 1.372, 23.541], [3.664, 9.017, 25.557], [7.851, 1.033, 16.863], [1.914, 9.342, 23.743], [7.045, 5.424, 21.798], [5.415, 7.871, 25.14], [5.275, 5.466, 19.703], [3.627, 4.136, 20.376], [5.411, 2.618, 25.13], [1.991, 3.031, 19.981], [3.822, 5.477, 21.933], [0.155, 1.324, 25.5], [5.388, 1.54, 21.385], [8.701, 10.98, 19.539], [1.962, 7.038, 21.446], [7.283, 2.729, 21.367], [8.824, 8.302, 19.976], [1.072, 6.716, 16.773], [7.16, 6.575, 25.517], [8.912, 7.872, 25.139], [3.66, 3.764, 25.559], [3.663, 5.209, 24.034], [1.91, 1.37, 23.547], [0.559, 8.774, 15.107], [3.663, 6.574, 25.509], [3.786, 8.041, 21.291], [9.416, 4.908, 14.998], [-0.219, 7.918, 16.34], [5.525, 2.666, 16.359], [5.888, 7.753, 19.66], [8.217, 8.919, 15.689], [4.779, 6.879, 18.243], [5.126, 4.886, 14.795], [2.709, 5.521, 15.08], [6.262, 3.617, 15.071], [3.941, 1.611, 16.524], [0.404, 4.304, 15.703], [6.959, 9.382, 18.128], [0.151, 8.01, 21.576], [3.627, 0.718, 18.028], [3.037, 1.005, 15.234], [8.898, 5.325, 20.008], [10.147, 2.135, 17.249], [5.412, 10.504, 15.978], [9.887, 4.78, 13.32], [7.958, 3.958, 15.333], [5.361, 10.512, 20.052], [0.898, 4.558, 18.202], [3.43, 5.666, 17.794], [3.914, 8.443, 18.17], [2.022, 5.546, 20.196], [-0.218, 8.942, 17.853], [7.046, 9.979, 16.511], [1.862, 4.851, 16.735], [8.802, 1.984, 18.216], [5.299, 2.984, 19.903]]}, "run_times": ["melt and quench of 2 cells with the learned potential PET-MAD, 64 runs (174 atoms): 2,269 to 6,109 s each on 4 vCPUs (AMD EPYC, Intel Xeon).", "r²SCAN relaxation, 127 runs (174 atoms): 127 to 1,361 s each on 16 vCPUs (AMD EPYC, Intel Xeon).", "HSE06 single point, 4 runs (174 atoms): 421 to 807 s each on 16 vCPUs (AMD EPYC, Intel Xeon)."]}